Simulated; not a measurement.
{"reaction": "InCl(NH2)2 → InCl(NH2) + NH2", "what": "Loss of NH2 from diamidochloroindium as a radical, in the gas", "ligands": {"NH2": "amido"}, "about": "Each species is calculated as one uncharged molecule in vacuum, in its lowest form found, whatever its form in a real solid, liquid or vapour. Molecules are chosen to fill series, and some have never been made.", "series": ["Loss of NH2 from MCl(NH2)2 as a radical, in the gas", "Loss of X from InClX2 as a radical, in the gas", "Loss of NH2 from In(NH2)2Z as a radical, in the gas", "Loss of NH2 from In(NH2)ₙCl₃₋ₙ as a radical, in the gas"], "method": {"program": "The DFT code, in Gaussian basis sets, with all electrons and scalar relativity (X2C).", "structures": "Shapes, conformers and spins were searched with the learned potential OrbMol-v2. The lowest few of each spin were then relaxed in PBE0-D3(BJ), which also gave the harmonic vibrations. That used x2c-TZVPPall on C and H, and the energies' basis on other atoms.", "energies": "Single points on those structures, each with a search for lower electronic states, in x2c-TZVPPall (quadruple zeta from K on) with added diffuse functions, and with no counterpoise correction. Open shells are unrestricted, and so is a singlet where that lowers it. Each species has the spin that is lowest in ωB97M-V, which is the main method. ωB97M(2) is a double hybrid.", "CCSD(T)": "On restricted Hartree–Fock orbitals, in x2c-TZVPPall, plus MP2's change on going to x2c-QZVPPall with added diffuse functions. Hf to Hg instead have cc-pwCVTZ-PP and cc-pwCVQZ-PP, with core potentials. The valence is correlated, with any shells just under it, and the rest is frozen. It isn't extrapolated to a complete basis.", "thermal_terms": "An ideal gas at 1 bar, of rigid rotors with PBE0-D3(BJ)'s unscaled harmonic vibrations. The entropy of modes under about 100 cm⁻¹ is damped by Grimme's formula. Only one conformer counts, so entropies and free energies of floppy molecules are rough. All the methods share these terms, and the spin–orbit shift.", "charges_and_bond_orders": "Intrinsic charges and spin populations come from the DFT code's own form of intrinsic atomic orbitals, and bond orders are Wiberg–Mayer indices in similar orbitals.", "spin_orbit_coupling": "Its shift is that of self-consistent two-component PBE0, in a triple-zeta basis with spin–orbit core potentials on heavy atoms. A light degenerate radical has its first-order lowering instead, and a free F, Cl or Br atom has its hydride's shift plus that lowering (an atom's from the DFT code's built-in PBE atom)."}, "check_against_measurements": "This reaction counts as unchecked, as the check had too few cases like it. On 36 measured main-group bond enthalpies (nearly all to H, halogens or alkyls, and none of them to Ga or In), ωB97M-V is off by a mean of 10 kJ/mol (3.1%), and passes the marks that were set beforehand.", "check_of_the_search": "Of 139 random reactions that were searched again, with 2.5 times the effort and other random starts, 0 of 263 species and 2 of 32 saddles came out over 4 kJ/mol lower. The largest fall in a barrier was 41 kJ/mol (13%). The reaction enthalpies moved by a mean of 0.1 kJ/mol (0.04%). That leaves out 1 whose repeat hadn't ended.", "products_less_reactants": {"enthalpy_at_298_K_kJ_per_mol": {"ωB97M-V": 298.0, "PBE0-D3(BJ)": 281.7, "r²SCAN-D4": 269.6, "ωB97M(2)": 301.6, "CCSD(T)": 295.5}, "agreement": "The 5 values agree on its sign. They span 32 kJ/mol, or 11% of ωB97M-V's.", "its_parts_kJ_per_mol": {"ωB97M-V electronic energy": 311.8, "spin–orbit shift": 0.1, "PBE0-D3(BJ) zero-point energy": -17.9, "heating to 298 K": 4.0}, "PBE0-D3(BJ)_entropy_at_298_K_J_per_mol_K": 164, "ωB97M-V_Gibbs_energy_at_1_bar_kJ_per_mol": {"298 K": 249, "500 K": 215, "700 K": 183}, "D3(BJ)_dispersion's_part_of_PBE0's_value_kJ_per_mol": 4.0}, "the_broken_bond_in_PBE0-D3(BJ)": {"ligand": "NH2", "distances_Å": {"In–N": 2.01}, "bond_order": 0.93, "relaxed_force_constant_N_per_m": 253, "ligand's_intrinsic_charge_e": -0.35, "ligand's_Bader_charge_e": -0.49, "electronic_energy_to_part_the_unrelaxed_fragments_kJ_per_mol": 300, "their_relaxation_afterwards_kJ_per_mol": {"the rest": -3, "the ligand": -3}}, "ceilings_on_the_rate": {"method": "A rough ceiling, as no path was searched: the equilibrium constant, times the rate at which the two products would rejoin if every collision of hard spheres 5 Å across did so, and at most kT/h. A barrier to rejoining, a change of spin or the need to line up makes the real rate lower, perhaps by powers of ten. It's the forward rate alone, in the high-pressure limit, so a small molecule at a reactor's pressure can be far slower, and a surface far faster. The rates aren't checked against measurements, and an error of 10 kJ/mol changes one 8-fold at 300 °C. The methods share their entropies, whose error can be tenfold too, and isn't in the spread.", "200 °C": {"log10_of_the_rate_per_s": {"ωB97M-V": -14.3, "PBE0-D3(BJ)": -12.5, "r²SCAN-D4": -11.2, "ωB97M(2)": -14.7, "CCSD(T)": -14.0}, "spread_across_methods_in_powers_of_ten": 3.5, "in_ωB97M-V": {"set_by": "the products' parting", "ΔH_kJ_per_mol": 297, "log10_of_the_prefactor_of_exp(−ΔH/RT)_per_s": 18.5}}, "300 °C": {"log10_of_the_rate_per_s": {"ωB97M-V": -8.6, "PBE0-D3(BJ)": -7.1, "r²SCAN-D4": -6.0, "ωB97M(2)": -8.9, "CCSD(T)": -8.4}, "spread_across_methods_in_powers_of_ten": 2.9, "in_ωB97M-V": {"set_by": "the products' parting", "ΔH_kJ_per_mol": 296, "log10_of_the_prefactor_of_exp(−ΔH/RT)_per_s": 18.4}}, "400 °C": {"log10_of_the_rate_per_s": {"ωB97M-V": -4.6, "PBE0-D3(BJ)": -3.3, "r²SCAN-D4": -2.4, "ωB97M(2)": -4.9, "CCSD(T)": -4.4}, "spread_across_methods_in_powers_of_ten": 2.5, "in_ωB97M-V": {"set_by": "the products' parting", "ΔH_kJ_per_mol": 295, "log10_of_the_prefactor_of_exp(−ΔH/RT)_per_s": 18.3}}}, "species": [{"species": "InCl(NH2)2", "name": "diamidochloroindium", "formula": "H4ClInN2", "spin": "singlet", "starts_relaxed": {"by the learned potential": 32, "by DFT, until clearly higher": 3}, "in_PBE0-D3(BJ)": {"bonds_to_the_centre": [{"ligand": "Cl", "count": 1, "distances_Å": {"In–Cl": 2.336}, "bond_order": 0.86, "relaxed_force_constant_N_per_m": 195, "ligand's_intrinsic_charge_e": -0.42}, {"ligand": "NH2", "count": 2, "distances_Å": {"In–N": 2.01}, "bond_order": 0.93, "relaxed_force_constant_N_per_m": 253, "ligand's_intrinsic_charge_e": -0.35}], "angles_degrees": {"Cl–In–N": [115], "N–In–N": [129]}, "centre's_charge_e": {"intrinsic": 1.12, "Bader": 1.61}, "dipole_moment_D": 3.49, "highest_filled_level_eV": -7.43, "orbital_gap_eV": 5.86, "zero_point_energy_kJ_per_mol": 134.7, "entropy_at_298_K_J_per_mol_K": 357, "strongest_harmonic_infrared_bands_[cm⁻¹,km/mol]": [[354, 50], [435, 71], [456, 171], [636, 50], [820, 58]], "atoms_Å": "In 0.000 0.000 0.000; Cl -1.985 1.215 0.197; N 1.552 1.019 -0.770; H 1.507 2.019 -0.638; H 2.478 0.700 -0.526; N -0.182 -1.982 0.284; H -0.962 -2.256 0.863; H 0.642 -2.479 0.590"}}, {"species": "InCl(NH2)", "name": "amidochloroindium", "formula": "H2ClInN", "spin": "doublet", "⟨S²⟩_in_ωB97M-V": 0.757, "starts_relaxed": {"by the learned potential": 24, "by DFT, until clearly higher": 3}, "in_PBE0-D3(BJ)": {"bonds_to_the_centre": [{"ligand": "Cl", "count": 1, "distances_Å": {"In–Cl": 2.369}, "bond_order": 0.91, "relaxed_force_constant_N_per_m": 171, "ligand's_intrinsic_charge_e": -0.41}, {"ligand": "NH2", "count": 1, "distances_Å": {"In–N": 2.071}, "bond_order": 0.97, "relaxed_force_constant_N_per_m": 166, "ligand's_intrinsic_charge_e": -0.31}], "angles_degrees": {"Cl–In–N": [113]}, "centre's_charge_e": {"intrinsic": 0.72, "Bader": 1.05}, "centre's_intrinsic_spin_population": 0.64, "dipole_moment_D": 3.37, "highest_filled_level_eV": -6.46, "orbital_gap_eV": 2.76, "zero_point_energy_kJ_per_mol": 66.4, "entropy_at_298_K_J_per_mol_K": 327, "strongest_harmonic_infrared_bands_[cm⁻¹,km/mol]": [[200, 24], [326, 55], [459, 53], [611, 42], [1529, 23]], "atoms_Å": "In 0.000 0.000 0.000; Cl -0.969 -1.363 -1.678; N -1.401 0.972 1.175; H -2.154 0.339 1.430; H -1.014 1.339 2.038"}}, {"species": "NH2", "name": "aminyl radical", "formula": "H2N", "smiles": "[NH2]", "spin": "doublet", "⟨S²⟩_in_ωB97M-V": 0.753}], "run_times": ["search over shapes, conformers and spins, with the learned potential OrbMol-v2, 3 runs (3 to 8 atoms): 13 to 39 s each on 4 vCPUs (AMD EPYC).", "PBE0-D3(BJ) relaxations and vibrations, in the DFT code, 3 runs (3 to 8 atoms): 11 to 501 s each on 4 vCPUs (AMD EPYC).", "single points in four functionals, with PBE0's charges and bond orders, in the DFT code, 3 runs (3 to 8 atoms): 13 to 76 s each on 4 vCPUs (AMD EPYC).", "PBE0 single points without and with spin–orbit coupling, in the DFT code, 3 runs (3 to 8 atoms): 6 to 22 s each on 4 vCPUs (AMD EPYC).", "CCSD(T) in a triple-zeta basis, and MP2 in a quadruple-zeta one, in the DFT code, 2 runs (5 to 8 atoms): 29 s each on 8 vCPUs (AMD EPYC).", "CCSD(T) in a triple-zeta basis, and MP2 in a quadruple-zeta one, in the DFT code (3 atoms): 6 s on 4 vCPUs (AMD EPYC).", "PBE0-D3(BJ) single points of the two unrelaxed fragments, in the DFT code (5 atoms): 8 s on 4 vCPUs (AMD EPYC)."]}